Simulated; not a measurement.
{"formula": "C13H18O2S5", "space_group": "C2/c", "property": "orbital make-up of the electronic states", "method": {"name": "r²SCAN+rVV10, with Löwdin's projections of the states", "program": "our DFT code", "known_error": "In our tests on 61 crystals, our DFT code and VASP agreed within 0.05 eV on a centre and 1 point on a share nine times in ten, but another choice of orbitals often changes a share by 10 to 60% of itself, and typically moves a centre by 0.1 eV, or by 0.3 for an early metal's d and 0.7 for a metal's p."}, "notes": ["Our DFT code projects the states on free atoms' orbitals, made orthogonal by Löwdin's method, and our own script averages over energy, so counts and shares are approximate.", "A shell's centre is the mean energy of the middle 80% of its filled states, over all its element's atoms, and its marks are the means around their 10% and 90% points. Its count includes its share of the bonds, so a formally empty shell has one too.", "What a shell has below the lowest energy that is counted, as in the 2s bands of N, O and F, is left out, so its count can be short.", "Energies are from the valence-band top, and states are counted down to −12 eV. A shell may have gaps between its marks, so its centre is a mean and needn't be a level. Weight in a distant band can pull a mark far out, and the centre too.", "The shares of the highest filled and the lowest empty state are means over any states that are degenerate with them. Those within 0.3 eV can differ, since a flatter band nearby can outweigh that state.", "The rest of the states lies in shells that aren't named, such as most elements' outer s, or in no orbital, as between the atoms.", "The remaining notes are on the crystal's structure and ground state.", "In a crystal of molecules, the gap in r²SCAN+rVV10 was typically 35 to 45% narrower than by G₀W₀ in our tests."], "structure": {"cell": {"a": 23.548, "b": 8.858, "c": 7.832, "beta": 95.57}, "sites": [["C", "4e", 0, 0.161, 0.25], ["C", "8f", 0.0262, 0.4458, 0.2195], ["C", "8f", 0.1332, 0.422, 0.7392], ["C", "8f", 0.1489, 0.1709, 0.5903], ["C", "8f", 0.1745, 0.2091, 0.9046], ["C", "8f", 0.1716, 0.2846, 0.727], ["C", "8f", 0.2307, 0.3418, 0.6917], ["H", "8f", 0.1073, 0.1253, 0.6145], ["H", "8f", 0.1333, 0.1599, 0.927], ["H", "8f", 0.1461, 0.22, 0.4621], ["H", "8f", 0.1785, 0.0758, 0.5942], ["H", "8f", 0.1872, 0.2891, 1.0074], ["H", "8f", 0.206, 0.1185, 0.9082], ["H", "8f", 0.2286, 0.3974, 0.5668], ["H", "8f", 0.2472, 0.4218, 0.79], ["H", "8f", 0.2398, 0.2533, 0.3087], ["O", "8f", 0.1497, 0.4585, 0.2992], ["S", "4e", 0, 0.9753, 0.25], ["S", "8f", 0.0547, 0.2694, 0.1825], ["S", "8f", 0.0594, 0.3874, 0.6643]], "relaxed_in": "r²SCAN+rVV10", "starting_structure": "a measured one from the Crystallography Open Database"}, "values": {"filled_shells": {"C 2p": {"electrons_per_atom": 2.8, "centre_eV": -5.22, "lower_mark_eV": -8.6, "upper_mark_eV": -3.0}, "H 1s": {"electrons_per_atom": 0.6, "centre_eV": -5.01, "lower_mark_eV": -8.2, "upper_mark_eV": -3.4}, "O 2p": {"electrons_per_atom": 4.5, "centre_eV": -4.76, "lower_mark_eV": -7.7, "upper_mark_eV": -1.5}, "S 3p": {"electrons_per_atom": 3.8, "centre_eV": -3.48, "lower_mark_eV": -7.9, "upper_mark_eV": -0.4}}, "shares_within_0.3_eV_of_the_valence_band_top_percent": {"S 3p": 72, "C 2p": 20, "O 2p": 5, "the rest": 2}, "shares_within_0.3_eV_of_the_conduction_band_bottom_percent": {"C 2p": 52, "S 3p": 31, "O 2p": 6, "H 1s": 1, "the rest": 10}, "shares_of_the_highest_filled_state_percent": {"S 3p": 81, "C 2p": 13, "O 2p": 3, "the rest": 2}, "shares_of_the_lowest_empty_state_percent": {"S 3p": 44, "C 2p": 44, "O 2p": 2, "H 1s": 1, "the rest": 11}}, "ground_state": {"method": "r²SCAN+rVV10", "program": "our DFT code", "energy_above_hull_meV_per_atom": 139, "magnetic_order": "none"}, "notes_on_the_results": {"notes": ["The remaining notes are on the crystal's structure and ground state.", "Its volume ends 8% smaller and its cell's c ends 8% shorter than in the measured structure from which it began. The calculation leaves out thermal and zero-point expansion."]}, "run_times": {"this_property": ["Our DFT code, r²SCAN+rVV10 single point with density of states (76 atoms, 36 k-points, 7×7×7 k-mesh for the density of states): 3.0 min on 16 vCPUs (Intel Xeon)."]}}